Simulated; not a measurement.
{"formula": "SrAu5", "space_group": "P6/mmm", "property": "phonon-limited electrical resistivity", "method": {"name": "Harmonic phonons and their coupling to the electrons by linear response in PBEsol, with spin–orbit coupling, and then the Boltzmann equation, whose result our own script scales to the converged plasma energy", "program": "dft", "known_error": "In our tests on 16 heavy metals it gave 0.6 to 1.3 times the measured resistivities, and typically 0.85 times."}, "notes": ["The mesh of phonons stands for a supercell 11 Å wide. The electrons' smearing of 0.4 eV, with which the phonons were calculated, can hide a weak charge-density wave. For the sums over the Fermi surface, the phonons and their coupling were interpolated onto a much denser mesh.", "The resistivity that is given without an axis is the inverse of the conductivity's mean over directions, the mean free path is a mean too, and the plasma energy a root mean square.", "In our tests on 19 superconductors, which were without spin–orbit coupling, λ in PBEsol missed the value inferred from experiment by a factor of 1.4 on average.", "It's in PBEsol since the DFT code's linear response in r²SCAN doesn't take spin–orbit coupling."], "caution": "Some of these results are doubtful; see the notes after them.", "structure": {"cell": {"a": 5.661, "c": 4.607}, "sites": [["Sr", "1a", 0, 0, 0], ["Au", "2c", "1/3", "2/3", 0], ["Au", "3g", 0.5, 0, 0.5]], "relaxed_in": "r²SCAN", "starting_structure": "a measured one from the Crystallography Open Database"}, "values": {"resistivity_300K_microohm_cm": 16, "resistivity_by_axis_300K_microohm_cm": {"a": 24, "c": 9.4}, "resistivity_rise_300K_percent_per_K": 0.34, "resistivity_77K_microohm_cm": 3.6, "resistivity_of_8nm_wire_along_best_of_three_axes_300K_microohm_cm": 19, "current_weighted_mean_free_path_300K_nm": 10, "drude_lifetime_300K_fs": 12, "electronic_thermal_conductivity_by_wiedemann_franz_300K_W_per_m_K": 46, "plasma_energy_eV": 5.1, "plasma_energy_by_axis_eV": {"a": 4.2, "c": 6.7}, "root_mean_square_fermi_speed_1e6_m_per_s": 0.79, "states_of_both_spins_at_fermi_level_per_eV_per_atom": 0.33, "electron_phonon_coupling_lambda": 0.35, "transport_electron_phonon_coupling": 0.35, "phonon_energy_below_which_half_of_the_transport_coupling_lies_meV": 6.4, "phonon_energy_below_which_half_of_the_resistivity_at_77K_lies_meV": 6.3}, "ground_state": {"method": "r²SCAN", "program": "dft", "energy_above_hull_meV_per_atom": 0, "magnetic_order": "none"}, "notes_on_the_results": {"notes": ["The values aren't for the structure given, but for the one to which it relaxes again in PBEsol without spin–orbit coupling, where its volume is 2.9% smaller.", "In μΩ cm, the resistivity is 1207 times the transport coupling, λ_tr, over the square of the plasma energy in eV, times 0.99 for how fully 300 K excites the phonons, and times 1.00 for the rest: the current favours the states that scatter least, and the bands change within kT of the Fermi level. The rise with temperature and the value at 77 K are by Ziman's formula, which at 77 K lay 10 to 80% above the full Boltzmann equation in our tests.", "The wire is a square one along c, the best of three directions at right angles, whose walls scatter every electron diffusely. Wires in other directions may differ: in our two tests on cubic metals, they gave up to 7% more in NiAl, and about twice as much in ReO₃.", "The mean free path isn't scaled to the converged plasma energy, and its convergence with the mesh for the Fermi surface wasn't checked. With an eighth of the points on the mesh for the Fermi surface, the resistivity comes out 5% lower, and changes by up to 7% along single directions, and the wire's differs by 6%. That is usually mostly the coarser mesh's own error, and no error bar. The full mesh's density of states is within 3% of the converged one. The phonons' own mesh wasn't refined. At q = (0, 0, 0.5) and q = (0.5, 0, 0.5) in the reciprocal axes of the cell that is given, where a distortion would double the primitive cell, the phonons are merely interpolated, so an instability there could be missed.", "The remaining notes are on the crystal's structure and ground state.", "Learned potentials relaxed some other structures of this formula and put them higher, and DFT didn't calculate them, so one may still be lower."]}, "run_times": {"this_property": ["PBEsol single point, 2 runs (6 atoms): 4 s (80 k-points) and 8 s (891 k-points) on 4 vCPUs (AMD EPYC).", "PBEsol relaxation, 2 runs (6 atoms): 13 s (392 k-points, 5 steps) and 17 s (891 k-points, 4 steps) on 4 vCPUs (AMD EPYC).", "PBEsol+SOC DFPT electron–phonon coupling with its ground state, Boltzmann resistivity and Eliashberg equations (6 atoms, 324 k-points, 12-point q-mesh, 6,144-point fine k- and q-mesh): 42 min on 60 vCPUs (AMD EPYC).", "Together these used 42 vCPU-hours."]}}